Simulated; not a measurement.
{"formula": "LaPdSb", "space_group": "P6_3mc", "property": "optical response and colour of a metal", "method": {"name": "r²SCAN+rVV10", "program": "dft", "known_error": "In our tests on 21 metals, its reflectance near 633 nm missed the measured one by 4 percentage points in the median, but by 19 to 28 in copper, TiN and AuAl₂, and in an earlier test by 38 in VN."}, "notes": ["The spectrum is that of independent particles, without local fields or spin–orbit coupling. The free electrons' damping isn't calculated, but taken as 0.1 eV. The transitions between bands are smeared by 0.1 eV, and their lifetimes, which would smooth peaks and dips, are left out.", "A reflectance is a flat surface's at normal incidence, and the colour is that of its mirror reflection in daylight. They and ε are means over polarisations. The film is free-standing and has that mean ε, and the sunlight is AM1.5G. The sphere is far smaller than the wavelength, and a value for a range is a mean over photon energy. The dip is the lowest clear local minimum from 390 to 750 nm, and its place is only rough.", "r²SCAN+rVV10 misplaces the f levels of La, so the transitions from or to them are unreliable."], "caution": "Some of these results are doubtful; see the notes after them.", "structure": {"cell": {"a": 4.611, "c": 8.185}, "sites": [["La", "2a", 0, 0, 0], ["Pd", "2b", "1/3", "2/3", 0.2287], ["Sb", "2b", "1/3", "2/3", 0.7588]], "relaxed_in": "r²SCAN+rVV10", "starting_structure": "a calculated one from the Alexandria database"}, "values": {"unscreened_plasma_energy_of_free_electrons_eV": null, "polarisation_of_plasmon_and_onset": "none, as they are those of the mean ε", "lowest_plasmon_eV": null, "interband_onset_eV": null, "reflectance_percent": {"450 nm": 41, "550 nm": 47, "633 nm": 54, "650 nm": 55}, "permittivity_at_633_nm": {"ε1": 1.9, "ε2": 22}, "dip_in_reflectance": {"wavelength_nm": 490, "reflectance_percent": 38}, "interband_ε2": {"0.5 eV": 1.6, "0.75 eV": 1.3, "1 eV": 1.8, "1.25 eV": 9.5, "1.5 eV": 42, "2 eV": 20, "3 eV": 12, "5 eV": 8.6}, "colour_CIELAB": {"L*": 74, "a*": 6, "b*": 8, "C*": 10}, "sunlight_absorbed_by_an_opaque_piece_percent": 51, "daylight_through_a_10_nm_film_percent": 30, "width_of_hyperbolic_range_eV": 0.0, "absorption_of_a_small_sphere_in_water_um2_per_um3": {"400 to 700 nm": 15, "700 to 1350 nm": 2.0}, "mean_interband_ε2_from_800_to_2500_nm": 9.9}, "ground_state": {"method": "r²SCAN+rVV10", "program": "dft", "energy_above_hull_meV_per_atom": 0, "magnetic_order": "none"}, "notes_on_the_results": {"notes": ["In this method it is a semimetal, whose few free carriers depend on how the Fermi level is smeared. Their plasma energy comes out about 1.0 eV (1.2 across c and 0.6 along c), which is too rough to count as a value, and the plasmon gets none either.", "Up to 8 eV, the mean ε₂ of the transitions between bands has a local peak of 40 at 1.6 eV. It is already over 1 at 0.3 eV, the lowest energy that is looked at, so no onset is given.", "At 633 nm, by axis, ε is 4.8 + 24i across c and −3.9 + 17i along c. Depending on the polarisation, it reflects 54% across c and 56% along c, a contrast of 2 points.", "Between 0.5 and 5 eV, a small sphere of it in water absorbs with its most prominent peak at 2.36 eV, where its cross-section for each volume is 18 μm² per μm³ and ε is −0.15 + 8.8i for the polarisation that absorbs most. By 5 eV that cross-section has risen further, to 47. The sphere's plasmon needs ε₁ near −3.5 and a small ε₂.", "From 5.57 eV to 6.50 eV, ε₁ is negative for one polarisation and positive for another, and that is the widest of several such stretches. But to count as hyperbolic it has to be larger in size than ε₂ in both, and no such range is 0.05 eV wide. Within that stretch it comes nearest at 6.32 eV, where ε is −2.5 + 6.9i across c and 1.1 + 5.8i along c."]}, "run_times": {"this_property": ["r²SCAN+rVV10 single point with independent-particle optics (6 atoms, 600 k-points, 121 bands, k·p interpolation between the k-points): 88 s on 4 vCPUs (AMD EPYC)."]}}